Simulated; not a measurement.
{"formula": "Cs3Fe2Cl9", "space_group": "P-3m1", "property": "magnetic ground state among collinear orders", "method": {"name": "r²SCAN+U+rVV10 (U = 2.5 eV on Fe)", "program": "dft", "known_error": "On oxides and halides with a U in our tests, it told rightly whether a magnet has a net moment or is an antiferromagnet in 158 of 184, missed measured ordered moments by 0.3 μB on average, and gave an order to 10 of 11 that really have none. Its competing phases and elements may have used one too. Put on one zero, their energies agreed within 0.13 meV per atom in nine of ten, but about one magnetic run in fifty ended in another state."}, "notes": ["The moments are spins alone, and a site's is that within a sphere whose radius is about 0.4 of its atom's shortest bond.", "A label such as Cl2 counts that element's sites, in the structure's order.", "A real form can lie above another if it is made at high pressure or temperature. DFT can also misrank two forms, as r²SCAN puts rutile above anatase, and hcp Co above bcc.", "In our tests on five chlorides and bromides, the gap in r²SCAN with a U was up to 1.5 eV too narrow."], "caution": "Some of these results are doubtful; see the notes after them.", "values": {"magnetic_order": "antiferromagnetic", "kind_of_order_is_decided_in_this_method": true, "net_moment_μB_per_formula_unit": 0.0, "site_moments_μB": {"Fe": [3.98, -3.98], "Cl2": [0.14, -0.14]}, "list_of_orders": [{"order": "the ground state's order (spins opposed in all of the Fe–Fe pairs at 5.19 Å and all at 6.97 Å)", "energy_meV_per_magnetic_atom": -64}, {"order": "spins opposed in all of the Fe–Fe pairs at 5.19 Å and none at 6.97 Å", "energy_meV_per_magnetic_atom": -62}, {"order": "spins opposed in 2/3 of the Fe–Fe pairs at 5.19 Å and 2/3 at 6.97 Å", "energy_meV_per_magnetic_atom": -48}, {"order": "spins opposed in 2/3 of the Fe–Fe pairs at 5.19 Å and 1/3 at 6.97 Å", "energy_meV_per_magnetic_atom": -47}, {"order": "parallel spins", "energy_meV_per_magnetic_atom": 0}]}, "structure": {"cell": {"a": 7.1, "c": 8.819}, "sites": [["Cs", "1a", 0, 0, 0], ["Cs", "2d", "1/3", "2/3", 0.3394], ["Fe", "2d", "1/3", "2/3", 0.8194], ["Cl", "3e", 0.5, 0, 0], ["Cl", "6i", 0.1747, 0.8253, 0.684]], "relaxed_in": "r²SCAN+U+rVV10 (U = 2.5 eV on Fe)", "starting_structure": "a calculated one from the Materials Project"}, "ground_state": {"method": "r²SCAN+U+rVV10", "program": "dft", "energy_above_hull_meV_per_atom": 29}, "notes_on_the_results": {"notes": ["By their coarse meshes of k-points, the list's energies can be several meV off.", "The crystal lies 29 meV per atom above another structure of this formula, a measured one (COD 4031468) in space group P6_3/mmc.", "Spins are opposed in all of the Fe–Fe pairs at 5.19 Å and in all at 6.97 Å. The spins form alternating (001) layers, 3.2 to 5.6 Å apart. The pairs that Cl bridges at over 140° are Fe–Cl–Fe at 5.19 Å (180°), all opposed.", "This is the lowest state found from nine collinear starts. The list's distances and energies, per Fe, are from rougher runs with fewer k-points, on the structure relaxed from parallel spins. With the full k-points, and relaxed only where that promised a gain, this state lies 64 meV per Fe below parallel spins. Relaxing this order promised next to no gain, so its structure is the one to which the parallel start relaxed. The list leaves out further states, from −27 up."]}}